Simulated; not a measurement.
{"formula": "La2Ga2Al", "space_group": "C2/m", "property": "magnetic ground state among collinear orders", "method": {"name": "r²SCAN", "program": "dft", "known_error": "On metals with no moment on V to Ni or in an f shell in our tests, it told rightly whether a magnet has a net moment or is an antiferromagnet in 4 of 7, gave moments to 7 of 18 that have no magnetic order, and made weak magnets' moments several times too large. Its competing phases and elements may have used any of our builds. Put on one zero, their energies agreed within 0.13 meV per atom in nine of ten, but about one magnetic run in fifty ended in another state."}, "notes": ["The moments are spins alone, and a site's is that within a sphere whose radius is about 0.4 of its atom's shortest bond.", "A label such as La1 counts that element's sites, in the structure's order.", "r²SCAN can give a metal moments that are too large, or that the real one lacks, and can choose the wrong order."], "caution": "Some of these results are doubtful; see the notes after them.", "structure": {"cell": {"a": 11.643, "b": 4.5, "c": 10.906, "beta": 118.04}, "sites": [["La", "4i", 0.0002, 0, 0.1682], ["La", "4i", 0.1852, 0, 0.6006], ["Ga", "4i", 0.343, 0, 0.9373], ["Ga", "4i", 0.4864, 0, 0.6148], ["Al", "4i", 0.2892, 0, 0.1537]], "relaxed_in": "r²SCAN", "starting_structure": "a calculated one from the Alexandria database"}, "values": {"magnetic_order": "antiferromagnetic", "kind_of_order_is_decided_in_this_method": true, "net_moment_μB_per_formula_unit": 0.0, "site_moments_μB": {"La1": [0.06, -0.06], "La2": [0.17, -0.17]}, "list_of_orders": [{"order": "the ground state's order (spins opposed in all of the La2–La2 pairs at 8.34 Å)", "energy_meV_per_magnetic_atom": -5.6}, {"order": "parallel spins", "energy_meV_per_magnetic_atom": 0}, {"order": "no moments", "energy_meV_per_magnetic_atom": 52}]}, "ground_state": {"method": "r²SCAN", "program": "dft", "energy_above_hull_meV_per_atom": 27}, "notes_on_the_results": {"notes": ["By their coarse meshes of k-points, the list's energies can be several meV off.", "Spins are parallel out to 7.47 Å, and opposed in all of the La2–La2 pairs at 8.34 Å and in all at 8.42 Å. The spins form (001) layers 1.9 to 7.7 Å apart, two up and two down.", "This is the lowest state found from 14 collinear starts. The list's distances and energies, per magnetic atom, are from rougher runs with fewer k-points, on the structure relaxed from parallel spins. With the full k-points, and relaxed only where that promised a gain, this state lies 5.3 meV per magnetic atom below parallel spins. Relaxing this order promised next to no gain, so its structure is the one to which the parallel start relaxed. The atoms that count as magnetic here are half of the La."]}}